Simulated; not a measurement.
{"series": "Responses to fields and strains: Fluorite oxides with 1 Ca on cation sites, 1 anion vacancy and 1 uncompensated anion vacancy, in a cell of 32 formula units, stress-free", "what_changes": "the host", "about": "These values are gathered from the members' own records, and the series may have further members that aren't given here. A pair of members is compared in the methods that have both. The methods disagree on it if two put it in opposite orders, each by more than any stated margin, and it's otherwise too close to tell if one is within that margin. Signs are counted likewise. A percentage is null where the mean size is within the margin. Agreement between methods doesn't show that they're right.", "quantities": [{"quantity": "the polar phase's mean static permittivity", "methods_and_checks": ["DFT, for one domain at 0 K, from structures that the learned potential PET-MAD proposed. Each functional has its own relaxations. Against measurements, the static permittivity of stress-free cells in r²SCAN+rVV10 had errors of −31 to +145% (8 values) in HfO2 and its alloys and −11 to +27% (6 values) in ZrO2 and its alloys."], "members": [{"member": "Hf0.5Zr0.5O2", "r²SCAN+rVV10": 23.6, "r²SCAN": 24.4, "PBEsol": 25.1, "LDA": 23.6, "HSE06": 23.5}, {"member": "HfO2", "r²SCAN+rVV10": 21.0, "r²SCAN": 21.6, "PBEsol": 22.3, "LDA": 21.2, "HSE06": 20.9}, {"member": "ZrO2", "r²SCAN+rVV10": 25.5, "r²SCAN": 26.2, "PBEsol": 26.9, "LDA": 25.4, "HSE06": 25.2}], "agreement": {"margin": 0.3, "all methods": {"on_each_member's_sign": {"agree": 3, "disagree": 0}, "on_each_pair's_order": {"agree": 3, "disagree": 0}}, "r²SCAN against r²SCAN+rVV10": {"on_each_member's_sign": {"agree": 3, "disagree": 0}, "on_each_pair's_order": {"agree": 3, "disagree": 0}, "mean_difference": 0.7, "mean_absolute_difference_as_percent_of_the_mean_size": 3.0, "mean_absolute_difference_in_changes_between_members_as_percent_of_their_mean_size": 4.4}, "PBEsol against r²SCAN+rVV10": {"on_each_member's_sign": {"agree": 3, "disagree": 0}, "on_each_pair's_order": {"agree": 3, "disagree": 0}, "mean_difference": 1.4, "mean_absolute_difference_as_percent_of_the_mean_size": 6.0, "mean_absolute_difference_in_changes_between_members_as_percent_of_their_mean_size": 4.4}, "LDA against r²SCAN+rVV10": {"on_each_member's_sign": {"agree": 3, "disagree": 0}, "on_each_pair's_order": {"agree": 3, "disagree": 0}, "mean_difference": 0.0333, "mean_absolute_difference_as_percent_of_the_mean_size": 0.4, "mean_absolute_difference_in_changes_between_members_as_percent_of_their_mean_size": 6.7}, "HSE06 against r²SCAN+rVV10": {"on_each_member's_sign": {"agree": 3, "disagree": 0}, "on_each_pair's_order": {"agree": 3, "disagree": 0}, "mean_difference": -0.167, "mean_absolute_difference_as_percent_of_the_mean_size": 0.7, "mean_absolute_difference_in_changes_between_members_as_percent_of_their_mean_size": 4.4}}}, {"quantity": "the polar phase's e33, in C/m²", "methods_and_checks": ["DFT, for one domain at 0 K, from structures that the learned potential PET-MAD proposed. Each functional has its own relaxations. Signs are for an axis along the polarisation, as counted from the fluorite structure. This quantity wasn't checked against measurements in HfO2 or ZrO2."], "members": [{"member": "Hf0.5Zr0.5O2", "r²SCAN+rVV10": -1.12, "r²SCAN": -0.95, "PBEsol": -1.05, "LDA": -1.26, "HSE06": -0.86}, {"member": "HfO2", "r²SCAN+rVV10": -1.38, "r²SCAN": -1.24, "PBEsol": -1.31, "LDA": -1.47, "HSE06": -1.22}, {"member": "ZrO2", "r²SCAN+rVV10": -1.63, "r²SCAN": -1.39, "PBEsol": -1.52, "LDA": -1.79, "HSE06": -1.25}], "agreement": {"margin": 0.015, "all methods": {"on_each_member's_sign": {"agree": 3, "disagree": 0}, "on_each_pair's_order": {"agree": 3, "disagree": 0}}, "r²SCAN against r²SCAN+rVV10": {"on_each_member's_sign": {"agree": 3, "disagree": 0}, "on_each_pair's_order": {"agree": 3, "disagree": 0}, "mean_difference": 0.183, "mean_absolute_difference_as_percent_of_the_mean_size": 13.3, "mean_absolute_difference_in_changes_between_members_as_percent_of_their_mean_size": 19.6}, "PBEsol against r²SCAN+rVV10": {"on_each_member's_sign": {"agree": 3, "disagree": 0}, "on_each_pair's_order": {"agree": 3, "disagree": 0}, "mean_difference": 0.0833, "mean_absolute_difference_as_percent_of_the_mean_size": 6.1, "mean_absolute_difference_in_changes_between_members_as_percent_of_their_mean_size": 7.8}, "LDA against r²SCAN+rVV10": {"on_each_member's_sign": {"agree": 3, "disagree": 0}, "on_each_pair's_order": {"agree": 3, "disagree": 0}, "mean_difference": -0.13, "mean_absolute_difference_as_percent_of_the_mean_size": 9.4, "mean_absolute_difference_in_changes_between_members_as_percent_of_their_mean_size": 13.7}, "HSE06 against r²SCAN+rVV10": {"on_each_member's_sign": {"agree": 3, "disagree": 0}, "on_each_pair's_order": {"agree": 3, "disagree": 0}, "mean_difference": 0.267, "mean_absolute_difference_as_percent_of_the_mean_size": 19.4, "mean_absolute_difference_in_changes_between_members_as_percent_of_their_mean_size": 43.1}}}, {"quantity": "the polar phase's d33 with its plane clamped, in pm/V", "methods_and_checks": ["DFT, for one domain at 0 K, from structures that the learned potential PET-MAD proposed. Each functional has its own relaxations. Signs are for an axis along the polarisation, as counted from the fluorite structure. This quantity wasn't checked against measurements in HfO2 or ZrO2."], "members": [{"member": "Hf0.5Zr0.5O2", "r²SCAN+rVV10": -2.97, "r²SCAN": -2.52, "PBEsol": -2.91, "LDA": -3.33, "HSE06": -2.21}, {"member": "HfO2", "r²SCAN+rVV10": -3.57, "r²SCAN": -3.17, "PBEsol": -3.53, "LDA": -3.82, "HSE06": -3.06}, {"member": "ZrO2", "r²SCAN+rVV10": -4.51, "r²SCAN": -3.78, "PBEsol": -4.32, "LDA": -4.95, "HSE06": -3.25}], "agreement": {"margin": 0.05, "all methods": {"on_each_member's_sign": {"agree": 3, "disagree": 0}, "on_each_pair's_order": {"agree": 3, "disagree": 0}}, "r²SCAN against r²SCAN+rVV10": {"on_each_member's_sign": {"agree": 3, "disagree": 0}, "on_each_pair's_order": {"agree": 3, "disagree": 0}, "mean_difference": 0.527, "mean_absolute_difference_as_percent_of_the_mean_size": 14.3, "mean_absolute_difference_in_changes_between_members_as_percent_of_their_mean_size": 21.4}, "PBEsol against r²SCAN+rVV10": {"on_each_member's_sign": {"agree": 3, "disagree": 0}, "on_each_pair's_order": {"agree": 3, "disagree": 0}, "mean_difference": 0.0967, "mean_absolute_difference_as_percent_of_the_mean_size": 2.6, "mean_absolute_difference_in_changes_between_members_as_percent_of_their_mean_size": 9.7}, "LDA against r²SCAN+rVV10": {"on_each_member's_sign": {"agree": 3, "disagree": 0}, "on_each_pair's_order": {"agree": 3, "disagree": 0}, "mean_difference": -0.35, "mean_absolute_difference_as_percent_of_the_mean_size": 9.5, "mean_absolute_difference_in_changes_between_members_as_percent_of_their_mean_size": 12.3}, "HSE06 against r²SCAN+rVV10": {"on_each_member's_sign": {"agree": 3, "disagree": 0}, "on_each_pair's_order": {"agree": 3, "disagree": 0}, "mean_difference": 0.843, "mean_absolute_difference_as_percent_of_the_mean_size": 22.9, "mean_absolute_difference_in_changes_between_members_as_percent_of_their_mean_size": 48.7}}}, {"quantity": "the tetragonal phase's mean static permittivity", "methods_and_checks": ["DFT, for one domain at 0 K, from structures that the learned potential PET-MAD proposed. Each functional has its own relaxations. Against measurements, the static permittivity of stress-free cells in r²SCAN+rVV10 had errors of −31 to +145% (8 values) in HfO2 and its alloys and −11 to +27% (6 values) in ZrO2 and its alloys."], "members": [{"member": "Hf0.5Zr0.5O2", "r²SCAN+rVV10": 56.1, "r²SCAN": 74.2, "PBEsol": 62.8, "LDA": 45.4, "HSE06": 76.0}, {"member": "HfO2", "note": "In every method the tetragonal cell has distorted with the cell's own period, and only 43 to 56% of the Hf and Zr that could have eight bonds keep them. That can halve its permittivity.", "r²SCAN+rVV10": 32.3, "r²SCAN": 34.5, "PBEsol": 35.5, "LDA": 33.9, "HSE06": 33.3}, {"member": "ZrO2", "r²SCAN+rVV10": 46.3, "r²SCAN": 53.1, "PBEsol": 50.3, "LDA": 39.4, "HSE06": 50.5}], "agreement": {"margin": 0.5, "all methods": {"on_each_member's_sign": {"agree": 3, "disagree": 0}, "on_each_pair's_order": {"agree": 3, "disagree": 0}}, "r²SCAN against r²SCAN+rVV10": {"on_each_member's_sign": {"agree": 3, "disagree": 0}, "on_each_pair's_order": {"agree": 3, "disagree": 0}, "mean_difference": 9.03, "mean_absolute_difference_as_percent_of_the_mean_size": 20.1, "mean_absolute_difference_in_changes_between_members_as_percent_of_their_mean_size": 66.8}, "PBEsol against r²SCAN+rVV10": {"on_each_member's_sign": {"agree": 3, "disagree": 0}, "on_each_pair's_order": {"agree": 3, "disagree": 0}, "mean_difference": 4.63, "mean_absolute_difference_as_percent_of_the_mean_size": 10.3, "mean_absolute_difference_in_changes_between_members_as_percent_of_their_mean_size": 14.7}, "LDA against r²SCAN+rVV10": {"on_each_member's_sign": {"agree": 3, "disagree": 0}, "on_each_pair's_order": {"agree": 3, "disagree": 0}, "mean_difference": -5.33, "mean_absolute_difference_as_percent_of_the_mean_size": 14.3, "mean_absolute_difference_in_changes_between_members_as_percent_of_their_mean_size": 51.7}, "HSE06 against r²SCAN+rVV10": {"on_each_member's_sign": {"agree": 3, "disagree": 0}, "on_each_pair's_order": {"agree": 3, "disagree": 0}, "mean_difference": 8.37, "mean_absolute_difference_as_percent_of_the_mean_size": 18.6, "mean_absolute_difference_in_changes_between_members_as_percent_of_their_mean_size": 79.4}}}, {"quantity": "the monoclinic phase's mean static permittivity", "methods_and_checks": ["DFT, for one domain at 0 K, from structures that the learned potential PET-MAD proposed. Each functional has its own relaxations. Against measurements, the static permittivity of stress-free cells in r²SCAN+rVV10 had errors of −31 to +145% (8 values) in HfO2 and its alloys and −11 to +27% (6 values) in ZrO2 and its alloys."], "members": [{"member": "Hf0.5Zr0.5O2", "r²SCAN+rVV10": 18.4, "r²SCAN": 18.8, "PBEsol": 19.4, "LDA": 18.5, "HSE06": 18.1}, {"member": "HfO2", "r²SCAN+rVV10": 17.2, "r²SCAN": 17.6, "PBEsol": 18.2, "LDA": 17.5, "HSE06": 16.9}, {"member": "ZrO2", "r²SCAN+rVV10": 19.7, "r²SCAN": 20.0, "PBEsol": 20.6, "LDA": 19.4, "HSE06": 19.2}], "agreement": {"margin": 0.2, "all methods": {"on_each_member's_sign": {"agree": 3, "disagree": 0}, "on_each_pair's_order": {"agree": 3, "disagree": 0}}, "r²SCAN against r²SCAN+rVV10": {"on_each_member's_sign": {"agree": 3, "disagree": 0}, "on_each_pair's_order": {"agree": 3, "disagree": 0}, "mean_difference": 0.367, "mean_absolute_difference_as_percent_of_the_mean_size": 2.0, "mean_absolute_difference_in_changes_between_members_as_percent_of_their_mean_size": 4.0}, "PBEsol against r²SCAN+rVV10": {"on_each_member's_sign": {"agree": 3, "disagree": 0}, "on_each_pair's_order": {"agree": 3, "disagree": 0}, "mean_difference": 0.967, "mean_absolute_difference_as_percent_of_the_mean_size": 5.2, "mean_absolute_difference_in_changes_between_members_as_percent_of_their_mean_size": 4.0}, "LDA against r²SCAN+rVV10": {"on_each_member's_sign": {"agree": 3, "disagree": 0}, "on_each_pair's_order": {"agree": 3, "disagree": 0}, "mean_difference": 0.0333, "mean_absolute_difference_as_percent_of_the_mean_size": 1.3, "mean_absolute_difference_in_changes_between_members_as_percent_of_their_mean_size": 24.0}, "HSE06 against r²SCAN+rVV10": {"on_each_member's_sign": {"agree": 3, "disagree": 0}, "on_each_pair's_order": {"agree": 3, "disagree": 0}, "mean_difference": -0.367, "mean_absolute_difference_as_percent_of_the_mean_size": 2.0, "mean_absolute_difference_in_changes_between_members_as_percent_of_their_mean_size": 8.0}}}]}